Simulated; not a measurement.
{"molecule": "IrCp(C2H4)(CO)", "what": "The cross section and rate for the ionisation of carbonyl(cyclopentadienyl)(ethylene)iridium by electrons, with its polarisability, in the gas", "formula": "C8H9IrO", "ligands": {"Cp": "cyclopentadienyl", "C2H4": "ethylene", "CO": "carbonyl"}, "about": "Each species is calculated as one molecule in vacuum, in its lowest form found. Molecules are chosen to fill series, and some have never been made.", "series": ["The ions of MCp(C2H4)(CO), in the gas", "The ions of IrCp(CO)L (L neutral), in the gas"], "method": {"structure": "The lowest form found of the neutral, a singlet, from starts that the learned potential OrbMol-v2 proposed. It was relaxed in ωB97X-D3(BJ), in PySCF.", "cross_section": "The binary-encounter-Bethe (BEB) model of Kim and Rudd (Phys. Rev. A 50, 3954), a formula with no fitted constant, on the binding and kinetic energies of Hartree–Fock orbitals from PySCF 2.15.1. Those are in def2-TZVP. The level with the largest share (98%) of the orbital that ωB97X-D3(BJ)'s ion lacks is moved to ωB97M-V's vertical ionisation energy, as is any that lies above that, and the others keep Hartree–Fock's energies, which are often too deep. The rates depend strongly on those levels, so they're rougher than the peak. It's the total over all the ions that a collision gives, but leaves out excitation followed by autoionisation. Orbitals of like energies are listed together. Atoms beyond Ne have that basis uncontracted, and SBKJC core potentials, after Huo and Kim (Chem. Phys. Lett. 319, 576). Ionisation from those cores is left out.", "on_G₀W₀'s_levels": "The same sum, on ωB97X-D3(BJ)'s orbitals in that basis, with their binding energies from PySCF's G₀W₀ (density-fitted, by analytic continuation), and with no level moved. Each estimates a band of the photoelectron spectrum, without spin–orbit coupling, though beyond about 20 eV a real band often breaks up into satellites. Levels that DFT puts deeper than 40 eV only keep DFT's energies, and are marked so. A level's make-up is Löwdin's, in the free atoms' orbitals.", "dipole_and_polarisability": "ωB97M-V without its VV10 term, in PySCF, with all electrons in x2c-TZVPPall and diffuse functions. The polarisability is the electronic part alone, from the dipole in small static fields."}, "checks_against_measurements": ["On 1 measured peak cross section of a transition metal's compound, BEB on Hartree–Fock's levels is off by 0.30 Å² (2.0%), but that is too few to judge. BEB on G₀W₀'s levels is off by 9.7%.", "The rates, and the cross sections away from the peak, aren't checked.", "On 23 measured first photoelectron bands of transition metals' compounds (mostly closed shells), G₀W₀ is off by a mean of 0.25 eV (2.6%) and at most 0.7 eV, which passes the limit of 5% that was set beforehand. Their deeper levels aren't checked.", "On 16 measured polarisabilities (of hydrides, halides, three metallocenes and OsO4), ωB97M-V is off by a mean of 0.31 Å³ (3.6%), which passes the limit of 6% that was set beforehand, as do its trends. It had no case like this one, so this counts as unchecked."], "vertical_ionisation_energy_eV": {"ωB97M-V": 7.59, "PBE0-D3(BJ)": 7.54, "r²SCAN-D4": 7.49, "B2GP-PLYP-D3(BJ)": 7.61}, "Hartree–Fock_orbitals_[binding_eV,kinetic_eV,electrons]": [[7.7, 35.9, 2, "moved to the ionisation energy"], [9.6, 44.3, 2], [10.3, 40.0, 2], [10.6, 52.1, 2], [10.9, 52.6, 2], [11.6, 41.8, 2], [11.8, 37.7, 2], [13.6, 29.4, 2], [15.0, 35.2, 6], [15.6, 33.9, 2], [16.0, 34.3, 2], [16.3, 38.2, 4], [16.8, 50.8, 2], [17.3, 32.8, 2], [18.2, 51.4, 2], [20.0, 27.4, 2], [20.8, 36.2, 4], [21.5, 62.2, 2], [21.7, 33.6, 2], [26.9, 41.2, 4], [27.7, 38.0, 2], [32.7, 37.8, 2], [40.0, 76.8, 2], [66.5, 59.9, 6], [113.9, 45.7, 2], [306.6, 436.0, 16], [561.0, 794.4, 2]], "BEB_cross_section_Å²": {"8 eV": 0.0942, "10 eV": 0.63, "12 eV": 1.75, "15 eV": 4.0, "20 eV": 8.6, "30 eV": 16.0, "50 eV": 22.3, "70 eV": 23.8, "100 eV": 23.4, "200 eV": 18.9, "500 eV": 11.2, "1000 eV": 6.85}, "its_peak": {"eV": 78, "Å²": 23.9}, "BEB_rate_coefficient_for_Maxwellian_electrons_m³_per_s": {"kT = 2 eV": {"value": 9.7e-16, "with_the_methods'_highest_and_lowest_ionisation_energies": [9.6e-16, 1e-15]}, "kT = 3 eV": {"value": 6.1e-15, "with_the_methods'_highest_and_lowest_ionisation_energies": [6.1e-15, 6.3e-15]}, "kT = 5 eV": {"value": 3.4e-14, "with_the_methods'_highest_and_lowest_ionisation_energies": [3.4e-14, 3.5e-14]}, "kT = 10 eV": {"value": 1.7e-13, "with_the_methods'_highest_and_lowest_ionisation_energies": [1.7e-13, 1.7e-13]}}, "on_G₀W₀'s_levels": {"G₀W₀_levels_[binding_eV,kinetic_eV,electrons,make-up]": [[7.5, 40.1, 2, "67% C 2p, 21% Ir 5d"], [8.1, 51.5, 2, "73% Ir 5d"], [9.2, 52.8, 4, "70% Ir 5d"], [9.7, 35.0, 2, "80% C 2p"], [10.7, 42.0, 2, "53% C 2p, 38% Ir 5d"], [11.0, 37.0, 2, "72% C 2p"], [12.6, 30.6, 2, "49% C 2p, 41% H 1s"], [13.6, 37.0, 6, "75% C 2p"], [14.1, 33.6, 2, "72% C 2p"], [14.6, 34.5, 4, "62% C 2p, 20% H 1s"], [14.8, 47.5, 4, "50% O 2p, 38% C 2p"], [15.6, 33.2, 2, "54% C 2p"], [15.9, 53.2, 2, "39% O 2p, 29% C 2p"], [18.0, 30.5, 2, "49% C 2p, 26% H 1s"], [18.4, 38.4, 4, "45% C 2p, 26% C 2s"], [18.4, 53.0, 2, "30% C 2s, 22% C 2p"], [19.2, 34.6, 2, "36% C 2s, 34% H 1s"], [23.0, 42.1, 4, "55% C 2s, 29% C 2p"], [23.8, 38.9, 2, "61% C 2s, 20% H 1s"], [27.3, 38.4, 2, "61% C 2s, 26% C 2p"], [33.6, 77.9, 2, "57% O 2s"], [59.6, 60.4, 6, "98% Ir 5p", "DFT's"], [102.8, 46.7, 2, "95% Ir 5s", "DFT's"], [280.5, 435.5, 16, "99% C 1s", "DFT's"], [524.3, 793.7, 2, "100% O 1s", "DFT's"]], "BEB_cross_section_Å²": {"8 eV": 0.0984, "10 eV": 1.09, "12 eV": 2.79, "15 eV": 5.78, "20 eV": 11.7, "30 eV": 20.2, "50 eV": 26.9, "70 eV": 28.2, "100 eV": 27.4, "200 eV": 21.8, "500 eV": 12.8, "1000 eV": 7.79}, "its_peak": {"eV": 73, "Å²": 28.2}, "BEB_rate_coefficient_for_Maxwellian_electrons_m³_per_s": {"kT = 2 eV": 1.5e-15, "kT = 3 eV": 8.9e-15, "kT = 5 eV": 4.7e-14, "kT = 10 eV": 2.1e-13}, "agreement": "Its first level, at 7.54 eV, is 1% below ωB97M-V's vertical ionisation energy without its spin–orbit shift. Its peak is 18% above that on Hartree–Fock's levels, and its rate at kT = 3 eV is 45% above theirs."}, "in_ωB97M-V": {"dipole_moment_D": 2.84, "mean_polarisability_Å³": 18.7}, "atoms_in_ωB97X-D3(BJ)_Å": "Ir 0.000 0.000 0.000; C 0.787 1.846 0.912; C -0.550 2.151 0.473; C -1.430 1.306 1.206; C -0.653 0.518 2.116; C 0.720 0.869 1.965; H 1.695 2.332 0.557; H -0.833 2.890 -0.274; H -2.513 1.261 1.094; H -1.051 -0.220 2.812; H 1.557 0.475 2.537; C -1.414 -1.264 -0.930; C -0.590 -2.028 -0.031; H -1.299 -1.395 -2.011; H -2.438 -1.016 -0.632; H 0.144 -2.732 -0.436; H -1.005 -2.345 0.932; C 1.193 -0.318 -1.358; O 1.941 -0.525 -2.210", "run_times": ["ωB97X-D3(BJ) relaxations of a neutral species, with its vibrations, and its single points in four functionals and with spin–orbit coupling, and its ions at that structure, its Hartree–Fock orbitals and its dipole in small fields, in PySCF (19 atoms): 1,000 s on 16 vCPUs (AMD EPYC).", "ωB97X-D3(BJ) single points of a neutral and its cation, with the neutral's Hartree–Fock orbitals and G0W0 levels, in PySCF (19 atoms): 117 s on 16 vCPUs (AMD EPYC)."]}